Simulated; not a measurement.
{"formula": "LiPaVS4", "space_group": "Imma", "property": "altermagnetism and spin splitting", "method": {"name": "r²SCAN", "program": "dft", "known_error": "Its classing of a given order agreed with a second analysis for all 137 antiferromagnets in our tests, and r²SCAN overstated the largest splitting by 40% in the one metal that we set against photoemission (Yang et al., arXiv:2405.12575)."}, "notes": ["The remaining notes are on the crystal's structure and ground state.", "Few compounds of Pa have been made, so a missing competing phase is likelier than usual.", "With spin–orbit coupling a gap in r²SCAN is usually too narrow, so it needn't be nearer the real one than the gap without.", "r²SCAN can choose the wrong magnetic order, or give one to a crystal that really has none."], "caution": "The crystal's structure or ground state is in some doubt; see the notes after the results.", "structure": {"cell": {"a": 7.305, "b": 8.141, "c": 10.044}, "sites": [["Li", "4e", 0, 0.25, 0.6525], ["Pa", "4a", 0, 0, 0], ["V", "4c", 0.25, 0.25, 0.25], ["S", "8h", 0, 0.036, 0.2577], ["S", "8i", 0.2396, 0.25, 0]], "relaxed_in": "r²SCAN", "starting_structure": "a calculated one from the Alexandria database"}, "values": {"is_altermagnet": true, "largest_spin_moment_within_a_sphere_μB": 2.17, "wave_type": "d", "mean_splitting_in_the_top_1_eV_of_filled_states_eV": 0.043, "mean_splitting_in_the_bottom_1_eV_of_empty_states_eV": 0.023, "largest_splitting_in_those_filled_states_eV": 0.226, "is_clearly_below_other_sorts_of_order": true, "best_other_order_less_best_altermagnet_meV_per_magnetic_atom": 2.1}, "ground_state": {"method": "r²SCAN", "program": "dft", "energy_above_hull_meV_per_atom": 0, "magnetic_order": "antiferromagnetic"}, "notes_on_the_results": {"notes": ["In the calculated order, spins are opposed in all of the V–V pairs at 3.65 Å. The real crystal's pattern can be another.", "It is an altermagnet, of d-wave type. No translation or inversion takes one spin's atoms to the other's, but a twofold rotation does. So the two spins' bands are split, with a sign that changes across two surfaces through Γ. Of the orders that were searched, the best that isn't an altermagnet lies 2.5 meV per V higher. That compares the best order of each sort on the structure and k-points of the search's rougher runs, and so leaves out what each gains by relaxing. An order that alternates from cell to cell is no altermagnet. For each of the 4 distinct ways to double the cell, the one that is most like this order was also run, with no atom moved from this order's own relaxed structure. The lowest of those, which alternates across the (011) planes, lies 2.1 meV per V higher. The energy that is given for the best other order counts the lowest of the doubled cells too.", "The splittings leave out spin–orbit coupling, and are between each band and the same band of the other spin at its k-point. A mean splitting is over a mesh of 251 k-points that is skewed to keep off the planes where symmetry allows no splitting. The largest splitting found in the top 1 eV of the filled states is 0.23 eV, between −0.35 and −0.12 eV from the valence top, at the zone-boundary point k = (0.5, 0, 0.5). Bands are paired in order of energy, which understates a splitting where they cross. Here k is in the reciprocal axes of the conventional cell.", "The remaining notes are on the crystal's structure and ground state.", "Without a U, the gap in r²SCAN of a compound with moments on an open d shell can be several times too narrow."]}, "run_times": {"this_property": ["r²SCAN single point with band energies (14 atoms, 5×5×5 k-mesh, bands at 125 k-points, spin-polarised): 24 s on 16 vCPUs (Intel Xeon).", "r²SCAN single point (14 atoms, 4×4×4 k-mesh, spin-polarised): 43 s on 4 vCPUs (Intel Xeon).", "r²SCAN single point, 4 runs (28 atoms, 32 k-points, spin-polarised): 21 to 54 s each on 16 vCPUs (Intel Xeon), summing to 2.1 min.", "Together these used 43 vCPU-minutes."]}}